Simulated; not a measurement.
{"formula": "BaTi4S8", "space_group": "R-3m", "property": "plasma frequency and Fermi velocity", "method": {"name": "r²SCAN", "program": "The DFT code and BoltzTraP2 26.3.1", "known_error": "In our tests on 28 metals, its plasma frequencies missed the measured ones by 13% in the median and were mostly too high, most of all in the magnets Fe and FeSn, at 1.7 and 2.6 times the measured."}, "notes": ["BoltzTraP2 interpolated the bands from 1403 irreducible k-points. The sums over the Fermi surface are at 300 K, without spin–orbit coupling. The plasma frequency is Drude's, unscreened. All electrons are taken to have one mean free path λ, which isn't calculated. Correlations that make electrons heavier are left out.", "These are the figures of the magnetic order that is given, and can change much with that order."], "caution": "The crystal's structure or ground state is in some doubt; see the notes after the results.", "values": {"plasma_frequency_eV": 2.39, "rms_fermi_velocity_1e5_m_per_s": 3.47, "resistivity_times_mean_free_path_1e-16_ohm_m2": 30.6, "lowest_plasma_frequency_eV": 0.44, "highest_plasma_frequency_eV": 2.91, "resistivity_times_mean_free_path_along_best_axis_1e-16_ohm_m2": 20.7, "resistivity_times_mean_free_path_along_worst_axis_1e-16_ohm_m2": 816, "spin_polarisation_of_current_percent": 12}, "structure": {"cell": {"a": 6.887, "c": 22.863}, "sites": [["Ba", "3a", 0, 0, 0], ["Ti", "3b", 0, 0, 0.5], ["Ti", "9d", 0.5, 0, 0.5], ["S", "6c", 0, 0, 0.2283], ["S", "18h", 0.1651, 0.8349, 0.5624]], "relaxed_in": "r²SCAN", "starting_structure": "a calculated one from the Alexandria database"}, "ground_state": {"method": "r²SCAN", "program": "dft", "energy_above_hull_meV_per_atom": 0, "magnetic_order": "ferromagnetic", "kind_of_order_is_decided_in_this_method": false}, "notes_on_the_results": {"notes": ["The plasma frequency is 2.91 eV in the ab plane and 0.44 along c, with a root mean square of 2.39.", "The resistivity times λ is 20.7 × 10⁻¹⁶ Ω m² in the ab plane and 816 along c, with a harmonic mean of 30.6.", "The mean plasma frequency is 1.79 eV for the majority spin and 1.58 eV for the minority spin, which add in squares. In these sums the two spins have 0.21 and 0.23 states per eV and atom, with root-mean-square velocities of 3.74 and 3.19 × 10⁵ m/s. With one relaxation time, the current's spin polarisation is 12%, in favour of the majority spin.", "The remaining notes are on the crystal's structure and ground state.", "The magnetic order is undecided, since the lowest states are too close to rank with confidence. DFT often gives a metal weak moments that the real one lacks, so this one's may not be real."]}, "run_times": {"this_property": ["r²SCAN single point with band energies, 10 runs (13 atoms, 400 k-points, spin-polarised): from 19 s (bands at 80 k-points) to 70 s (bands at 702 k-points) on 16 vCPUs (AMD EPYC), summing to 7.0 min.", "BoltzTraP2, band interpolation and Boltzmann transport, 5 runs (13 atoms, 11 bands): from 3 s (32 irreducible k-points) to 15 s (1,403 irreducible k-points) on 4 vCPUs (AMD EPYC), summing to 29 s.", "Together these used 1.9 vCPU-hours."]}}